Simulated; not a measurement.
{"formula": "ZrSeS", "space_group": "P3m1", "property": "the band gap in the modified Becke–Johnson potential, a semilocal stand-in for a hybrid", "method": {"name": "the mBJ potential, starting from the crystal as relaxed in r²SCAN+rVV10", "program": "VASP 6.6.1", "run_in": "mBJ", "in_general": "Tran and Blaha's potential (2009) is made for gaps. It is self-consistent on the ground state's structure and magnetic order, without spin–orbit coupling. In our tests against measured gaps, it erred by 0.2 eV without bias for 29 common s–p semiconductors, where r²SCAN was 0.55 too low. mBJ averaged 0.7 too low for wide-gap insulators, 0.4 for empty d shells and 1.3 for copper(I). Open d shells can be far off. VASP gives the potential and its levels, and our own scripts find the band edges.", "caveats": ["The authors of mBJ fitted its two parameters to the measured band gaps of 23 solids, and this crystal may have been among them.", "Real crystals have S and Se mixed at random. This is an ordered model, with S on one side of each layer and Se on the other."]}, "structure": {"cell": {"a": 3.731, "c": 6.029}, "sites": [["Zr", "1a", 0, 0, 0], ["Se", "1b", "1/3", "2/3", 0.2686], ["S", "1c", "2/3", "1/3", 0.7697]], "relaxed_in": "r²SCAN+rVV10", "starting_structure": "a calculated one from the Materials Project"}, "values": {"band_gap_in_mBJ_in_eV": 1.08, "excess_of_the_least_direct_gap_over_the_band_gap_in_mBJ_in_eV": 0.56}, "notes_on_the_results": {"notes": ["Band gap in mBJ, by VASP, on the structure that r²SCAN+rVV10 gave: 1.08 eV, indirect, from Γ to L. The least direct gap is 1.64 eV, at Γ.", "The potential's strength c, which follows from the cell's mean of |∇ρ|/ρ, is 1.24. Becke and Johnson's own potential has c = 1.", "Band gap in r²SCAN+rVV10 itself, by our DFT code in the ground state: 0.91 eV, indirect, from Γ to L."]}, "run_times": {"this_calculation": ["VASP, mBJ ground state and band-edge search (3 atoms, 288 k-points): 28 s on 16 vCPUs (Intel Xeon)."]}}